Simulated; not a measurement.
{"formula": "MgZr4Rh", "space_group": "P4/mmm", "property": "relaxed structure and formation energy", "method": {"name": "r²SCAN", "program": "dft", "known_error": "On alloys and other crystals with few anions or none in our tests, it missed measured formation enthalpies by 0.05 eV per atom and volumes by 1.5% on average. Its competing phases and elements may have used any of our builds. Put on one zero, their energies agreed within 0.13 meV per atom in nine of ten, but about one magnetic run in fifty ended in another state."}, "notes": ["A learned potential took the relaxation's first steps, and DFT finished it. No distortion of lower symmetry was looked for, except any that an order of spins or orbitals brings, so the crystal may be unstable against one.", "The hull is built from a list of measured and predicted phases of these elements, in the same method. Most of those were relaxed by a learned potential and then loosely by DFT, which in a few left the potential's cell as it was.", "In our tests the cohesive energies of 22 transition metals missed by 0.4 eV per atom on average, and a compound carries its elements' errors in proportion.", "The states at the Fermi level are averaged over about 0.1 eV.", "A label such as Zr1 counts that element's sites, in the structure's order.", "The formation energy is relative to hcp Mg, ω-Zr (lower in r²SCAN than its usual form) and fcc Rh.", "Our list of phases has no other structure of this formula, so none was compared."], "values": {"formation_energy_eV_per_atom": -0.291, "energy_above_hull_meV_per_atom": 12, "cohesive_energy_eV_per_atom": 5.28, "band_gap_eV": 0.0, "states_at_fermi_level_per_eV_per_atom": 0.7, "unenhanced_sommerfeld_coefficient_mJ_per_K2_per_mol_of_atoms": 1.66, "density_g_per_cm3": 6.4, "volume_Å3_per_atom": 21.29, "magnetic_order": "none", "dimensions_of_bonding": 3, "is_polar": false, "nearest_neighbours_Å": {"Zr–Rh": 2.85, "Zr–Zr": 3.12, "Mg–Zr": 3.19}, "neighbours": {"Mg": "8 Zr at 3.19 Å and 4 Mg at 3.29 Å [cuboctahedron]", "Zr1": "4 Rh at 2.85 Å and 9 Zr (4 at 3.12, 1 at 3.27 and 4 at 3.29 Å)", "Zr2": "8 Zr (4 at 3.12 and 4 at 3.29 Å) and 4 Mg at 3.19 Å", "Rh": "8 Zr at 2.85 Å and 4 Rh at 3.29 Å"}, "lowest_mixture_of_other_formulas": [{"formula": "Zr7Rh3", "space_group": "P6_3mc", "share_of_atoms": 0.556, "formation_energy_eV_per_atom": -0.532, "structure_is_from": "Alexandria"}, {"formula": "MgZr", "space_group": "P4/nmm", "share_of_atoms": 0.333, "formation_energy_eV_per_atom": -0.023, "structure_is_from": "OQMD"}, {"formula": "Zr", "share_of_atoms": 0.111}], "energy_above_that_mixture_meV_per_atom": 12}, "structure": {"cell": {"a": 3.294, "c": 11.772}, "sites": [["Mg", "1a", 0, 0, 0], ["Zr", "2g", 0, 0, 0.361], ["Zr", "2h", 0.5, 0.5, 0.1852], ["Rh", "1d", 0.5, 0.5, 0.5]], "relaxed_in": "r²SCAN", "before_relaxation": {"source": "a calculated one from the Open Quantum Materials Database", "space_group": "P4/mmm", "cell": {"a": 3.326, "c": 11.463}, "sites": [["Mg", "1a", 0, 0, 0], ["Zr", "2g", 0, 0, 0.357], ["Zr", "2h", 0.5, 0.5, 0.1789], ["Rh", "1d", 0.5, 0.5, 0.5]]}}, "notes_on_the_results": {"notes": ["No lower state came from starting with parallel or opposed spins."]}, "run_times": {"relaxation_and_ground_state": ["The learned potential PET-MAD, first guess at the structure, which DFT may not use (6 atoms): 9 s on 4 vCPUs (Intel Xeon).", "r²SCAN single point, 10 runs: from 7 s (6 atoms, 64 k-points, spin-polarised) to 28 s (12 atoms, 128 k-points, spin-polarised, light settings) on 4 vCPUs (AMD EPYC), summing to 2.6 min.", "r²SCAN relaxation (6 atoms, 288 k-points, 6 steps): 19 s on 4 vCPUs (AMD EPYC).", "r²SCAN single point with band energies (6 atoms, 392 k-points, bands at 164 k-points): 17 s on 4 vCPUs (AMD EPYC).", "Together these used 13 vCPU-minutes."]}}